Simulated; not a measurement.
{"formula": "RbNaTl2Br8", "space_group": "I-4", "property": "orbital make-up of the electronic states", "method": {"name": "r²SCAN+rVV10, with Löwdin's projections of the states", "program": "our DFT code", "known_error": "In our tests on 61 crystals, our DFT code and VASP agreed within 0.05 eV on a centre and 1 point on a share nine times in ten, but another choice of orbitals often changes a share by 10 to 60% of itself, and typically moves a centre by 0.1 eV, or by 0.3 for an early metal's d and 0.7 for a metal's p."}, "notes": ["Our DFT code projects the states on free atoms' orbitals, made orthogonal by Löwdin's method, and our own script averages over energy, so counts and shares are approximate.", "A shell's centre is the mean energy of the middle 80% of its filled states, over all its element's atoms, and its marks are the means around their 10% and 90% points. Its count includes its share of the bonds, so a formally empty shell has one too.", "Energies are from the valence-band top, and states are counted down to −17 eV. A shell may have gaps between its marks, so its centre is a mean and needn't be a level. Weight in a distant band can pull a mark far out, and the centre too.", "The shares of the highest filled and the lowest empty state are means over any states that are degenerate with them. Those within 0.3 eV can differ, since a flatter band nearby can outweigh that state.", "The rest of the states lies in shells that aren't named, such as most elements' outer s, or in no orbital, as between the atoms. Most metals' empty p shells aren't projected on, so their neighbours' counts and shares take in part of that weight.", "These states are calculated without spin–orbit coupling, which would split Br 4p, Rb 4p and Tl 6p.", "The remaining notes are on the crystal's structure and ground state.", "The gap of a halide in r²SCAN+rVV10 is typically 25 to 35% too narrow, by our tests."], "values": {"filled_shells": {"Rb 4p": {"electrons_per_atom": 6.0, "centre_eV": -8.78, "lower_mark_eV": -8.8, "upper_mark_eV": -8.8}, "Tl 6s": {"electrons_per_atom": 1.1, "centre_eV": -5.69, "lower_mark_eV": -11.5, "upper_mark_eV": -5.2}, "Tl 6p": {"electrons_per_atom": 1.4, "centre_eV": null, "lower_mark_eV": null, "upper_mark_eV": -1.6}, "Br 4p": {"electrons_per_atom": 5.4, "centre_eV": -1.14, "lower_mark_eV": -2.9, "upper_mark_eV": -0.3}}, "shares_within_0.3_eV_of_the_valence_band_top_percent": {"Br 4p": 99, "the rest": 1}, "shares_within_0.3_eV_of_the_conduction_band_bottom_percent": {"Br 4p": 50, "Tl 6s": 37, "the rest": 13}, "shares_of_the_highest_filled_state_percent": {"Br 4p": 99, "the rest": 1}, "shares_of_the_lowest_empty_state_percent": {"Br 4p": 46, "Tl 6s": 34, "the rest": 20}}, "structure": {"cell": {"a": 7.124, "c": 16.105}, "sites": [["Rb", "2a", 0, 0, 0], ["Na", "2c", 0, 0.5, 0.25], ["Tl", "2b", 0, 0, 0.5], ["Tl", "2d", 0, 0.5, 0.75], ["Br", "8g", 0.1659, 0.25, 0.4077], ["Br", "8g", 0.1817, 0.7611, 0.8308]], "relaxed_in": "r²SCAN+rVV10", "starting_structure": "a calculated one from the Alexandria database"}, "ground_state": {"method": "r²SCAN+rVV10", "program": "our DFT code", "energy_above_hull_meV_per_atom": 23, "magnetic_order": "none"}, "notes_on_the_results": {"notes": ["Part of Tl 6p lies far down, among the s bands, which pull its lower mark down to −13.8 eV, and can pull its centre too, which comes out at −5.38 eV, so neither is given as a value.", "The highest energy at which Rb 4p holds most of the states is −8.75 eV, and the next band begins 3.25 eV above that."]}, "run_times": {"this_property": ["Our DFT code, r²SCAN+rVV10 single point with density of states (12 atoms, 4×4×4 k-mesh, 9×9×9 k-mesh for the density of states): 60 s on 16 vCPUs (Intel Xeon)."]}}